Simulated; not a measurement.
{"formula": "LaPtZnAl2", "space_group": "P4/nmm", "property": "electric field gradients and quadrupole couplings", "method": {"name": "r²SCAN", "program": "dft", "known_error": "These runs use's own PAW data, which differ from the ground state's."}, "notes": ["The gradients are for atoms at rest. Vzz is the tensor's principal value of largest size. A coupling is the size of eQVzz/h, for the isotope's tabulated quadrupole moment Q (Stone, IAEA, INDC(NDS)-0833, 2021). A site's number counts its element's sites in the structure's order.", "Spin–orbit coupling is left out, which can move the gradients at and beside Pt. In our tests it moved some heavy elements' by next to nothing, and Bi's in Bi₂Se₃ by over half.", "At La, Zn, Al1 and Al2, a coarser mesh of k-points may change the gradient by up to a quarter, or by 0.04 × 10²¹ V/m² where it is small.", "We haven't compared a gradient at Pt with measurement, so the known error doesn't cover it."], "caution": "Some of these results are doubtful; see the notes after them.", "values": {"sites": {"La": {"Vzz_1e21_V_per_m2": 9.66, "asymmetry": 0.0, "isotope": "139La", "quadrupole_coupling_size_MHz": 48.1, "highest_NQR_line_MHz": 10.3}, "Pt": {"Vzz_1e21_V_per_m2": 0.9, "asymmetry": 0.0, "Vzz_axis": "along c (towards a neighbouring Al)"}, "Zn": {"Vzz_1e21_V_per_m2": -4.74, "asymmetry": 0.0, "isotope": "67Zn", "quadrupole_coupling_size_MHz": 14.0, "highest_NQR_line_MHz": 4.2}, "Al1": {"Vzz_1e21_V_per_m2": 0.05, "asymmetry": 0.0, "isotope": "27Al", "quadrupole_coupling_size_MHz": 0.192, "highest_NQR_line_MHz": 0.058}, "Al2": {"Vzz_1e21_V_per_m2": -0.38, "asymmetry": 0.0, "isotope": "27Al", "quadrupole_coupling_size_MHz": 1.35, "highest_NQR_line_MHz": 0.404}}}, "structure": {"origin_choice": 2, "cell": {"a": 4.344, "c": 10.536}, "sites": [["La", "2c", 0.25, 0.25, 0.2495], ["Pt", "2c", 0.25, 0.25, 0.6257], ["Zn", "2a", 0.75, 0.25, 0], ["Al", "2b", 0.75, 0.25, 0.5], ["Al", "2c", 0.25, 0.25, 0.8616]], "relaxed_in": "r²SCAN", "starting_structure": "a guess, made by putting other elements into another crystal's structure, and relaxing or resizing it with learned potentials"}, "ground_state": {"method": "r²SCAN", "program": "dft", "energy_above_hull_meV_per_atom": 0, "magnetic_order": "none"}, "notes_on_the_results": {"notes": ["At Pt, a coarser mesh of k-points changes the gradient by 5%.", "By Löwdin's projections in the DFT code, Pt's d orbitals hold 9.04 electrons, and dxy + dx²−y² − (dxz + dyz)/2 − dz² is 0.00, with z along the axis of Vzz. These counts move charge from anions to cations, so they compare only between sites with like neighbours, and to about 0.03 electron. A positive imbalance makes Vzz more positive, but uneven p orbitals, which aren't counted, often outweigh it.", "The gradient at Pt is what is left of large parts that cancel."]}, "run_times": {"this_property": ["r²SCAN single point with electric field gradients (10 atoms, 1,960 k-points): 59 s on 4 vCPUs (Intel Xeon).", "r²SCAN single point with electric field gradients on a coarser k-mesh as a check (10 atoms, 968 k-points): 75 s on 4 vCPUs (Intel Xeon).", "r²SCAN single point (10 atoms, 432 k-points): 22 s on 4 vCPUs (AMD EPYC).", "Together these used 10 vCPU-minutes."]}}